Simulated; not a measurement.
{"formula": "LiMgAuSn", "space_group": "F-43m", "property": "Mössbauer parameters", "of": {"nucleus": "119Sn"}, "method": {"name": "r²SCAN", "program": "dft", "known_error": "In our tests its isomer shifts missed 27 measured ones by 0.12 mm/s on average, and its splittings were typically a quarter off, and too large for tin(II)."}, "notes": ["The parameters are for atoms at rest. Velocities are for the γ ray of 23.87 keV.", "The isomer shift is against CaSnO₃ or SnO₂, from the density at the nucleus by a straight line that is fitted to the measured shifts of 27 sites. How well it ranks similar crystals hasn't been tested.", "The values leave out spin–orbit coupling."], "values": {"sites": {"Sn": {"isomer_shift_mm_per_s": 1.81, "quadrupole_splitting_mm_per_s": 0}}}, "structure": {"cell": {"a": 6.626}, "sites": [["Li", "4a", 0, 0, 0], ["Mg", "4c", 0.25, 0.25, 0.25], ["Au", "4b", 0.5, 0.5, 0.5], ["Sn", "4d", 0.75, 0.75, 0.75]], "relaxed_in": "r²SCAN", "starting_structure": "a calculated one from the Materials Project"}, "ground_state": {"method": "r²SCAN", "program": "dft", "energy_above_hull_meV_per_atom": 72, "magnetic_order": "none"}, "notes_on_the_results": {"notes": ["By Löwdin's projections, Sn's valence shell holds 1.60 s and 3.90 p electrons. These counts move charge from anions to cations, so they compare only between sites with like neighbours, and to about 0.03 electron. In a few test crystals an s electron was worth about +3.6 mm/s of shift, and a p electron −0.4."]}, "run_times": {"this_property": ["r²SCAN single point with electric field gradients, 2 runs (4 atoms): 17 s (5,488 k-points) and 35 s (24×24×24 k-mesh) on 4 vCPUs (AMD EPYC).", "r²SCAN single point (4 atoms, 14×14×14 k-mesh): 13 s on 4 vCPUs (AMD EPYC).", "Together these used 4.3 vCPU-minutes."]}}